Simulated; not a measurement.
{"formula": "VSe2", "space_group": "P2_1/m", "property": "Bader charges", "method": {"name": "r²SCAN+rVV10, with Bader's analysis of the density", "program": "our DFT code", "known_error": "In our tests on over 100 crystals, our DFT code's and VASP's mean charges of an element differed by 0.01 e in the median, and by about 0.3 e at most, in perchlorates, where our DFT code's match a calculation with all the electrons."}, "notes": ["A Bader charge is not an oxidation state: in a salt it's usually smaller, and in an alloy it also counts how the atoms share the space.", "Our own script averages the atoms' charges, and gives any maximum of the density on a bond between two like atoms of a non-metal or metalloid to those atoms.", "Electrons between the atoms, as in an electride, count as an atom's unless the density has a maximum there.", "The remaining notes are on the crystal's structure and ground state.", "Without a U, r²SCAN+rVV10 can turn an insulating sulfide or selenide with moments into a metal, as r²SCAN did GaV₄S₈ in our tests, though most such metals had no gap in HSE06 either.", "r²SCAN+rVV10 can give a metal moments that are too large, or that the real one lacks, and can choose the wrong order."], "caution": "The crystal's structure or ground state is in some doubt; see the notes after the results.", "values": {"mean_charges_e": {"V": 1.4, "Se": -0.7}, "mean_basin_volumes_Å3": {"V": 9.7, "Se": 26.3}}, "structure": {"cell": {"a": 5.942, "b": 3.378, "c": 12.575, "beta": 99.25}, "sites": [["V", "2e", 0.2365, 0.25, 0.0019], ["V", "2e", 0.7629, 0.25, 0.502], ["Se", "2e", 0.1281, 0.25, 0.6262], ["Se", "2e", 0.3772, 0.25, 0.3792], ["Se", "2e", 0.5412, 0.25, 0.88], ["Se", "2e", 0.9582, 0.25, 0.127]], "relaxed_in": "r²SCAN+rVV10", "starting_structure": "a calculated one from the Open Quantum Materials Database"}, "ground_state": {"method": "r²SCAN+rVV10", "program": "our DFT code", "energy_above_hull_meV_per_atom": 12, "magnetic_order": "ferromagnetic", "kind_of_order_is_decided_in_this_method": false}, "notes_on_the_results": {"notes": ["The remaining notes are on the crystal's structure and ground state.", "The crystal's relaxation began in space group P6_3/mmc with 6 atoms in the primitive cell, and didn't keep that symmetry.", "Another structure of this formula, one built by analogy with a form of TaSe₂, in space group R3m, lies 6 meV per atom below the crystal.", "The magnetic order is undecided, since an order that lay near or below parallel spins in rougher runs has no final run on this structure."]}, "run_times": {"this_property": ["Our DFT code, r²SCAN+rVV10 single point with Bader charges (24 atoms, 256 k-points, spin-polarised): 3.6 min on 16 vCPUs (AMD EPYC)."]}}